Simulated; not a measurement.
{"formula": "Cu3VS4", "space_group": "P-43m", "property": "the optical frequencies, with the atoms that move in each", "method": {"name": "lattice dynamics at Γ, starting from the crystal as relaxed in PBE", "program": "our DFT code", "run_in": "PBE", "as_run": ["Our DFT code calculated the vibrations at Γ by perturbation theory in PBE, for the relaxed crystal."], "in_general": "The harmonic frequencies at the zone centre of the primitive cell are calculated in the ground state's own method and magnetic order, for a metal or an insulator. They leave out the longitudinal shift, anharmonicity and the rest of the zone, so they can't show that a crystal is stable. Against 15 or more crystals' measurements, r²SCAN's and HSE06's highest frequency was typically 2 or 3% off, more if soft. Our DFT code gives the force constants, or VASP the forces on displaced atoms, from which our own scripts take them. The scripts impose the crystal's symmetry and the acoustic sum rule, and find the modes."}, "notes": ["Our DFT code calculated the vibrations at Γ by perturbation theory in PBE, for the relaxed crystal."], "values": {"lowest_optical_vibration_at_Γ_in_cm⁻¹": 91, "highest_vibration_at_Γ_without_the_longitudinal_shift_in_cm⁻¹": 436}, "structure": {"cell": {"a": 5.432}, "sites": [["Cu", "3c", 0, 0.5, 0.5], ["V", "1b", 0.5, 0.5, 0.5], ["S", "4e", 0.2644, 0.2644, 0.2644]], "relaxed_in": "PBE", "starting_structure": "a measured one from the Crystallography Open Database"}, "notes_on_the_results": {"notes": ["Optical vibrations at Γ in cm⁻¹, each with the element that has the largest share of its kinetic energy: 91 (×3, 85% Cu), 152 (×3, 91% Cu), 204 (×3, 40% Cu), 255 (×3, 85% S), 280 (×3, 83% S), 298 (×2, 100% S), 383 (100% S), 436 (×3, 50% V). In a polar crystal these are the transverse frequencies.", "Each element's frequency in cm⁻¹, if one of its atoms moved in every primitive cell, all in step, with the other atoms held, as a root mean square over sites and directions: Cu 153, V 332 and S 289. The root mean square of all the frequencies at Γ, with the three acoustic ones as zero, is 254 cm⁻¹."]}, "run_times": {"this_calculation": ["Our DFT code, PBE DFPT Γ-point phonons with their ground state (8 atoms, 128 k-points): 68 s on 4 vCPUs (Intel Xeon)."]}}